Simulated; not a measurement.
{"formula": "Y2Ti2O7", "space_group": "Fd-3m", "property": "the optical frequencies, with the atoms that move in each", "method": {"name": "lattice dynamics at Γ, starting from the crystal as relaxed in LAK", "program": "VASP 6.6.1", "run_in": "LAK", "as_run": ["VASP calculated the vibrations at Γ from displacements in LAK, for the relaxed crystal."], "in_general": "The harmonic frequencies at the zone centre of the primitive cell are calculated in the ground state's own method and magnetic order, for a metal or an insulator. They leave out the longitudinal shift, anharmonicity and the rest of the zone, so they can't show that a crystal is stable. Against 15 or more crystals' measurements, r²SCAN's and HSE06's highest frequency was typically 2 or 3% off, more if soft. Our DFT code gives the force constants, or VASP the forces on displaced atoms, from which our own scripts take them. The scripts impose the crystal's symmetry and the acoustic sum rule, and find the modes."}, "notes": ["VASP calculated the vibrations at Γ from displacements in LAK, for the relaxed crystal."], "structure": {"origin_choice": 2, "cell": {"a": 10.174}, "sites": [["Y", "16c", 0, 0, 0], ["Ti", "16d", 0.5, 0.5, 0.5], ["O", "8a", 0.125, 0.125, 0.125], ["O", "48f", 0.4208, 0.125, 0.125]], "relaxed_in": "LAK", "starting_structure": "a measured one from the Crystallography Open Database"}, "values": {"lowest_optical_vibration_at_Γ_in_cm⁻¹": 34, "highest_vibration_at_Γ_without_the_longitudinal_shift_in_cm⁻¹": 776}, "notes_on_the_results": {"notes": ["Optical vibrations at Γ in cm⁻¹, each with the element that has the largest share of its kinetic energy: 34 (×3, 53% Y), 64 (×3, 52% Ti), 64 (×3, 79% Ti), 97 (×2, 93% Y), 129 (×3, 59% Y), 187 (×3, 50% O), 192 (×2, 79% O), 257 (×3, 81% O), 262 (×3, 100% O), 295 (×3, 100% O), 297 (45% O), 303 (×3, 100% O), 322 (×2, 100% O), 363 (×3, 59% Ti), 393 (48% Y), 430 (47% Ti), 434 (×3, 87% O), 441 (×3, 100% O), 480 (×2, 73% Ti), 510 (100% O), 534 (×3, 100% O), 541 (×3, 69% O), 566 (×3, 100% O), 578 (×3, 100% O), 776 (×3, 100% O). In a polar crystal these are the transverse frequencies.", "Each element's frequency in cm⁻¹, if one of its atoms moved in every primitive cell, all in step, with the other atoms held, as a root mean square over sites and directions: Y 184, Ti 293 and O 442. The root mean square of all the frequencies at Γ, with the three acoustic ones as zero, is 382 cm⁻¹."]}, "run_times": {"this_calculation": ["VASP, LAK forces in one displaced cell for Γ phonons, 10 runs (22 atoms, 4×4×4 k-mesh): 2.6 to 10 min each on 16 vCPUs, summing to 55 min."]}}